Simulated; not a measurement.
{"formula": "La2MgWO6", "space_group": "P-1", "property": "band gap", "method": {"name": "HSE06, without phonons or spin–orbit coupling", "program": "dft", "known_error": "In our one test on a magnet of a 4d or 5d metal HSE06's gap was about 2 eV wider than the measured one, and in 44 magnetic insulators of 3d metals it missed by 0.7 eV on average."}, "notes": ["Whether the gap is direct is judged in the zone of the magnetic cell, which is twice as large as the crystal's primitive cell and folds its bands.", "Spin–orbit coupling, which is left out, may change this gap.", "An atomic sphere holds only a third to three quarters of a 4d or 5d ion's spin.", "The remaining notes are on the crystal's structure and ground state.", "The gap in r²SCAN+U may be too narrow, but a U on Mo or W can also open a gap in a crystal that is really a metal.", "The magnetic orders were compared without spin–orbit coupling, which is strong on W, and can change which is lowest.", "r²SCAN+U can choose the wrong magnetic order, or give one to a crystal that really has none."], "caution": "Some of these results are doubtful; see the notes after them.", "values": {"band_gap_eV": 1.6, "gap_type": "indirect", "least_direct_gap_eV": 1.75, "band_gap_with_spin_orbit_eV": null, "sizes_of_the_largest_moments_within_atomic_spheres_μB": {"W": 0.85}}, "structure": {"cell": {"a": 5.553, "b": 5.602, "c": 5.624, "alpha": 61.64, "beta": 61.52, "gamma": 60.45}, "sites": [["La", "2i", 0.2486, 0.2612, 0.237], ["Mg", "1a", 0, 0, 0], ["W", "1h", 0.5, 0.5, 0.5], ["O", "2i", 0.19, 0.3081, 0.8019], ["O", "2i", 0.2507, 0.8393, 0.6523], ["O", "2i", 0.3184, 0.7055, 0.1858]], "relaxed_in": "r²SCAN+U (U = 3 eV on W)", "starting_structure": "a calculated one from the Alexandria database"}, "ground_state": {"method": "r²SCAN+U", "program": "dft", "energy_above_hull_meV_per_atom": 40, "band_gap_eV": 1.81, "band_gap_with_spin_orbit_eV": 1.81, "magnetic_order": "antiferromagnetic"}, "notes_on_the_results": {"notes": ["HSE06 can hold up moments and open a false gap in a compound of a 4d or 5d metal that is really a metal, as many ruthenates and molybdates are.", "HSE06 with spin–orbit coupling isn't set up here for magnets. The change that the coupling makes in r²SCAN+U would leave a gap of 1.60 eV, but what it does to this partly filled shell there needn't hold in HSE06.", "The remaining notes are on the crystal's structure and ground state.", "The lowest calculated mixture of competing phases rests on the fitted energy of W, with which that metal's compounds are usually off by 0.1 eV for each of its atoms, and seldom by over 0.3. Alloys and other metal-rich compounds of W are left out in r²SCAN+U, and one of them might lower the mixture."]}, "run_times": {"this_property": ["HSE06 single point with band energies, 2 runs (20 atoms, 36 k-points, bands at 7 k-points, spin-polarised): 61 to 64 s each on 16 vCPUs (AMD EPYC).", "PBEsol+U single point, 2 runs (20 atoms, 12 k-points, spin-polarised): 9 s each on 4 vCPUs (AMD EPYC).", "PBEsol+U search for the lowest filling of the orbitals (20 atoms, 12 k-points, spin-polarised, light settings): 46 s on 4 vCPUs (AMD EPYC).", "Together these used 38 vCPU-minutes."]}}